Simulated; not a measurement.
{"material": "Cu₉Al₄ with Bi on 3 of 16 Al sites", "family": "alloyed compounds of solder joints and wire bonds", "design": {"compound": "Cu9Al4", "pad_additive": "none", "pad_percent": 30, "solder_additive": "Bi", "solder_percent": 20}, "formula": "Cu36Al13Bi3", "started_from": "a structure of the plain compound from a list of calculated crystals, which a learned potential may have relaxed", "space_group_of_that_start": "P-43m", "method": "r²SCAN, at 0 K, with the cell and atoms relaxed and without spin–orbit coupling", "check_against_measurements": {"summary": "For plain compounds the change of volume passed its check against diffraction, where differences between two missed by 1.6 percentage points (root mean square, 106 crystals), or 2.1 for those of Fe and Co (19). So did an additive's effect on it in alloys without Fe or Co, missing by 0.8 in 10 series. The heat was compared with calorimetry on 52 crystals, and on 11 additions, whose effects it missed by 3.7 kJ for each mole of atoms, against a bar of 2.5, and the energy above rivals is unchecked.", "properties": {"change of volume": {"bar": "missed, with an error in an additive's effect of 1.01 percentage points in alloys with Fe or Co, the only ones that missed, against a bar of 1 and 1.7 for predicting no change", "least_change_taken_as_resolved": "2.2 percentage points"}, "heat of reaction": {"bar": "missed, with an error in a change of 11 kJ for each mole of atoms, against a bar of 8 and 27 for predicting no change", "least_change_taken_as_resolved": "11.1 kJ/mol of atoms"}}}, "warnings": "The compound is in the lowest of the ordered structures that were tried, which isn't always the one that is known, and it may form only when hot or under pressure. Most measured compounds of Cu, Ni, Fe and Co give out more heat than is calculated, so a positive heat needn't mean that one doesn't form. The rivals are the elements and a list of binary compounds, calculated in the same way, with no solid solutions or ternary compounds. Phonons aren't tested.", "volume_change_on_forming_from_the_solid_elements_percent": -5.92, "heat_of_formation_kJ_per_mole_of_atoms": -10.36, "energy_above_its_rivals_kJ_per_mole_of_atoms": 8.67, "rivals_lowest_mixture_by_shares_of_the_atoms": {"Bi": 0.058, "Cu3Al": 0.692, "Cu9Al4": 0.25}, "largest_move_of_an_atom_on_relaxing_angstrom": 0.51, "largest_strain_of_the_cells_shape_percent": 1.3, "passes_the_test_of_stability": false, "test_of_stability": "On relaxing, no atom moves by over 0.6 Å and the cell's shape strains by at most 12%. The crystal also lies at most 5 kJ for each mole of atoms above its rivals, or, if the compound without additives already lies above its own rivals, at most 5 kJ more than that.", "volume_cubic_angstrom_per_atom": 13.194, "density_g_per_cm3": 7.903, "structure_before_relaxing": {"cell_angstrom": [[6.2393, 3.6022, 5.0943], [-6.2393, 3.6022, 5.0943], [0.0, -7.2045, 5.0943]], "symbols": ["Al", "Al", "Al", "Al", "Al", "Al", "Al", "Al", "Al", "Al", "Al", "Bi", "Bi", "Al", "Al", "Bi", "Cu", "Cu", "Cu", "Cu", "Cu", "Cu", "Cu", "Cu", "Cu", "Cu", "Cu", "Cu", "Cu", "Cu", "Cu", "Cu", "Cu", "Cu", "Cu", "Cu", "Cu", "Cu", "Cu", "Cu", "Cu", "Cu", "Cu", "Cu", "Cu", "Cu", "Cu", "Cu", "Cu", "Cu", "Cu", "Cu"], "fractional_positions": [[0.12504, 0.12504, 0.87496], [0.12504, 0.87496, 0.12504], [0.87496, 0.87496, 0.87496], [0.87496, 0.12504, 0.12504], [0.46786, 0.811, 0.811], [0.811, 0.46786, 0.811], [0.53214, 0.811, 0.189], [0.811, 0.53214, 0.189], [0.811, 0.189, 0.53214], [0.189, 0.811, 0.53214], [0.189, 0.53214, 0.811], [0.189, 0.46786, 0.189], [0.46786, 0.189, 0.189], [0.53214, 0.189, 0.811], [0.811, 0.811, 0.46786], [0.189, 0.189, 0.46786], [0.67551, 0.32449, 0.32449], [-0.0, 0.64387, 0.0], [-0.0, -0.0, 0.64387], [0.0, 0.0, 0.35613], [0.64387, -0.0, -0.0], [0.35613, 0.0, 0.0], [0.5, 0.85351, 0.5], [0.5, 0.14649, 0.5], [0.5, 0.5, 0.14649], [0.5, 0.5, 0.85351], [-0.0, 0.35613, 0.0], [0.85351, 0.5, 0.5], [0.31906, 0.31906, 0.97269], [0.02731, 0.68094, 0.31906], [0.97269, 0.68094, 0.68094], [0.68094, 0.97269, 0.68094], [0.68094, 0.02731, 0.31906], [0.68094, 0.31906, 0.02731], [0.31906, 0.68094, 0.02731], [0.31906, 0.02731, 0.68094], [0.02731, 0.31906, 0.68094], [0.31906, 0.97269, 0.31906], [0.97269, 0.31906, 0.31906], [0.68094, 0.68094, 0.97269], [0.67551, 0.67551, 0.67551], [0.32449, 0.67551, 0.32449], [0.32449, 0.32449, 0.67551], [0.16896, 0.83104, 0.83104], [0.16896, 0.16896, 0.16896], [0.83104, 0.16896, 0.83104], [0.83104, 0.83104, 0.16896], [0.39411, 0.60589, 0.60589], [0.39411, 0.39411, 0.39411], [0.60589, 0.39411, 0.60589], [0.60589, 0.60589, 0.39411], [0.14649, 0.5, 0.5]]}, "structure_after_relaxing": {"cell_angstrom": [[6.1965, 3.5776, 5.1581], [-6.1965, 3.5776, 5.1581], [0.0, -7.1551, 5.1581]], "symbols": ["Al", "Al", "Al", "Al", "Al", "Al", "Al", "Al", "Al", "Al", "Al", "Bi", "Bi", "Al", "Al", "Bi", "Cu", "Cu", "Cu", "Cu", "Cu", "Cu", "Cu", "Cu", "Cu", "Cu", "Cu", "Cu", "Cu", "Cu", "Cu", "Cu", "Cu", "Cu", "Cu", "Cu", "Cu", "Cu", "Cu", "Cu", "Cu", "Cu", "Cu", "Cu", "Cu", "Cu", "Cu", "Cu", "Cu", "Cu", "Cu", "Cu"], "fractional_positions": [[0.10153, 0.10153, 0.86541], [0.10153, 0.86541, 0.10153], [0.86738, 0.86738, 0.86738], [0.86541, 0.10153, 0.10153], [0.46802, 0.80592, 0.80592], [0.80592, 0.46802, 0.80592], [0.54416, 0.8149, 0.20416], [0.8149, 0.54416, 0.20416], [0.8149, 0.20416, 0.54416], [0.20416, 0.8149, 0.54416], [0.20416, 0.54416, 0.8149], [0.18474, 0.46887, 0.18474], [0.46887, 0.18474, 0.18474], [0.54416, 0.20416, 0.8149], [0.80592, 0.80592, 0.46802], [0.18474, 0.18474, 0.46887], [0.67408, 0.34147, 0.34147], [-0.01896, 0.63633, -0.01896], [-0.01896, -0.01896, 0.63633], [-0.0127, -0.0127, 0.34225], [0.63633, -0.01896, -0.01896], [0.34225, -0.0127, -0.0127], [0.49653, 0.86945, 0.49653], [0.52282, 0.15696, 0.52282], [0.52282, 0.52282, 0.15696], [0.49653, 0.49653, 0.86945], [-0.0127, 0.34225, -0.0127], [0.86945, 0.49653, 0.49653], [0.28934, 0.28934, 0.93439], [0.03479, 0.70338, 0.3371], [0.97402, 0.67832, 0.67832], [0.67832, 0.97402, 0.67832], [0.70338, 0.03479, 0.3371], [0.70338, 0.3371, 0.03479], [0.3371, 0.70338, 0.03479], [0.3371, 0.03479, 0.70338], [0.03479, 0.3371, 0.70338], [0.28934, 0.93439, 0.28934], [0.93439, 0.28934, 0.28934], [0.67832, 0.67832, 0.97402], [0.68038, 0.68038, 0.68038], [0.34147, 0.67408, 0.34147], [0.34147, 0.34147, 0.67408], [0.16518, 0.82536, 0.82536], [0.14366, 0.14366, 0.14366], [0.82536, 0.16518, 0.82536], [0.82536, 0.82536, 0.16518], [0.40816, 0.61368, 0.61368], [0.41241, 0.41241, 0.41241], [0.61368, 0.40816, 0.61368], [0.61368, 0.61368, 0.40816], [0.15696, 0.52282, 0.52282]]}, "additives_sites": "One ordered arrangement, the lowest that the learned potential PET-MAD found on relaxing candidates. It also gave the starting volume.", "unused_percentage": "Where the design's additive is \"none\", nothing is added, and the percentage beside it has no effect.", "run_times": ["search of arrangements with the learned potential PET-MAD (52 atoms): 92 s on 16 vCPUs (AMD EPYC).", "r²SCAN relaxation of the cell, 2 runs (52 atoms): 987 to 2,631 s each on 16 vCPUs (Intel Xeon).", "r²SCAN bands in the DFT code (52 atoms): 174 s on 16 vCPUs (AMD EPYC)."]}